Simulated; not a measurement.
{"film": "silicon-rich hydrogenated amorphous silicon nitride (SiN:H) with 13% H", "guest": "Mo", "charge": "0", "method": "Plane-wave PAW DFT in our DFT code, at Γ, in fixed periodic cells with one added atom of the guest. Many starts were proposed by a learned potential, and r²SCAN found every structure here, with a cutoff of 330 eV, coarse grids and a held total spin. Energies are single points at those structures, with a free spin and the program's search for lower electronic states, in r²SCAN, r²SCAN+rVV10 and PBEsol at 570 eV, and in HSE06 and DD-PBE0 at 510 eV. (The cutoffs are smooth, and the program's warnings quote their upper ends, 10% higher.) Another method may prefer another site, spin or path than r²SCAN's. DD-PBE0 is PBE0 with 1/ε∞ of exact exchange, here 0.25. A full shell with a wide gap was tested for a magnetic state only in r²SCAN. There is no spin–orbit coupling, and no thermal or zero-point term. A cell's highest filled and lowest empty Kohn–Sham levels are given where they lie at the guest, shifted for its images, which can put them outside the gap.", "cells": "The film is modelled by 5 periodic cells, with no surface, which were chosen from 12 for a low energy and a wide gap. Each was built from chosen groups, with no dangling bond, by Wooten, Winer and Weaire's bond switching on our own rough springs, at a chosen 2.6 g/cm³, so its chemistry is assumed, and a deposited film has more defects. The learned potential PET-MAD-S 1.6 then relaxed each, with or without a brief anneal, and kept whichever of 50 or more local disturbances lowered it, and r²SCAN+rVV10 relaxed it to zero stress. This record uses 2 of them.", "check_against_measurements": "This film and charge haven't been checked. In the method's main check, which it missed, singly charged ions' barriers in SiO₂ and As₂Se₃ were about a quarter too low. Six looser comparisons were from 56% too low to 31% too high, and four disputed or doubtful measurements were missed by factors of 2 to 9.", "known_errors": "Cells' barriers scatter by a median 21% of their mean. A missed chain leaves a barrier too high, and a missed site too low. Searched twice as hard from another seed, 11 barriers under 2.8 eV moved by a mean of 7% (37% at worst). Higher ones are usually too high: 11 moved by a mean of 12% (39% at worst), mostly downwards. The RPA, at r²SCAN's structures, differed from 113 full shells' barriers by a mean of 4%, and VASP's r²SCAN from 14 barriers by 1%. In cells four times as large, 9 barriers at charge +1 moved by a mean of 1.4%, and 3 other saddles weren't found again. Real films have rarer and deeper traps, and other defects, than a few small cells do.", "film_alone": {"atoms_in_a_cell": {"Si": 52, "N": 56, "H": 16}, "density_g_per_cm3": 2.63, "r²SCAN_permittivity_at_Γ_as_a_median_of_three_cells": {"static": 7.06, "optical": 4.07}, "gap_at_Γ_eV": {"r²SCAN": 2.62, "r²SCAN+rVV10": 2.59, "PBEsol": 2.21, "HSE06": 3.29, "DD-PBE0": 4.03}, "flaws_summed_over_these_cells": {"Si with 3 bonds": 2}}, "definitions": "A cell's barrier is the highest top on the lowest chain of hops found that takes the guest from its lowest site to a site at least 10 Å away, and counts from the lowest site. The search, in r²SCAN, pulled the guest from the low sites in many directions, ran elastic bands between some of them, converged the saddles that mattered, and relaxed to both sides of each. The other methods were run only at the first site and r²SCAN's one or two highest tops, so they can miss their own highest. It's that atom's own barrier, with no field and no other defect. The charge is the whole cell's, and the barrier has no correction for its images. The film's strain energy is that of its atoms as they stand, with the guest taken away, over the untouched film. Its lasting change compares the last site with the first, each emptied and relaxed. Two of the film's atoms count as bonded up to 0.33 Å over their covalent radii's sum, unless both are Si, Ge, B or P and they share two or more N, O or C neighbours. A bond is listed as broken or made only if their distance also changes by over 0.5 Å, and a metal's contacts with metals, Si or Ge aren't listed.", "this_charge's_mean_energy_over_the_stablest_at_mid-gap_eV": {"r²SCAN": 0.0, "HSE06": 0.0}, "mean_barrier_eV": {"r²SCAN": 3.5, "r²SCAN+rVV10": 3.48, "PBEsol": 3.22, "HSE06": 3.57, "DD-PBE0": 3.6}, "methods_spread_percent_of_r²SCAN's": 11, "methods_agree_on_the_cells'_order": true, "rates": {"about": "log₁₀ of the rate a second of such a move, from each method's mean barrier, with an assumed prefactor of 10¹³ a second, no field, and the film and the charge unchanged. An error of 0.2 eV is 1.5 powers of ten at 400 °C.", "100 °C": {"r²SCAN": -34.3, "r²SCAN+rVV10": -34.0, "PBEsol": -30.5, "HSE06": -35.2, "DD-PBE0": -35.6, "r²SCAN's_slowest_and_fastest_cells": [-49.9, -18.7]}, "400 °C": {"r²SCAN": -13.2, "r²SCAN+rVV10": -13.1, "PBEsol": -11.1, "HSE06": -13.7, "DD-PBE0": -14.0, "r²SCAN's_slowest_and_fastest_cells": [-21.9, -4.6]}}, "by_cell": {"cell 1": {"search": "8 paths that a learned potential proposed, 732 pulls (249 of them drawing together atoms of the film that had lost a bond) and 30 bands met 353 sites and 92 converged saddles, in 37,615 force calls, of which the last 4,853 gained little or nothing.", "barrier_eV": {"r²SCAN": 2.34, "r²SCAN+rVV10": 2.36, "PBEsol": 2.37, "HSE06": 2.37, "DD-PBE0": 2.38}, "r²SCAN": {"lowest_site": {"film's_bonds_changed": {"broken": {"Si–H": 1}}, "neighbours_Å": "H 1.70, Si 2.33, N 2.42, Si 2.43, N 2.61", "cell's_moment_μB": 2.0, "guest's_Hirshfeld_moment_μB": 1.83, "highest_filled_level": {"over_the_film's_valence_edge_eV": 0.9, "share_on_the_guest": 0.39}, "lowest_empty_level": {"over_the_film's_valence_edge_eV": 2.1, "share_on_the_guest": 0.54}, "film's_strain_energy_eV": 4.3, "atoms_within_3.6_Å_of_the_guest_xyz": "H 1.59 -0.48 -0.34; Si 0.91 -1.63 1.40; N -0.39 2.28 -0.73; Si 0.68 1.12 2.05; N -2.44 0.83 0.43; Si -2.26 0.17 2.14; Si -1.95 2.48 0.08; N -2.11 -0.71 -2.25; N -2.20 -1.51 1.73; N -0.81 0.67 3.02; Si -3.15 -0.24 -0.81; Si 0.99 3.13 -0.02; N 0.72 2.92 1.67; N -0.47 1.18 -3.35"}, "highest_top": {"distance_from_the_lowest_site_Å": 4.2, "film's_bonds_changed_since_then": {"made": {"Si–H": 1}}, "neighbours_Å": "H 2.08, N 2.26, Si 2.31, N 2.45, N 2.54, Si 2.56", "cell's_moment_μB": 2.0, "guest's_Hirshfeld_moment_μB": 1.72, "highest_filled_level": {"over_the_film's_valence_edge_eV": 1.05, "share_on_the_guest": 0.67}, "lowest_empty_level": {"over_the_film's_valence_edge_eV": 1.92, "share_on_the_guest": 0.58}, "film's_strain_energy_eV": 1.18, "atoms_within_3.6_Å_of_the_guest_xyz": "H 1.03 1.75 -0.46; N -1.93 -0.99 -0.61; Si 0.85 -1.74 -1.26; N 0.06 -2.41 0.45; N 0.88 -0.24 -2.37; Si -2.48 0.33 0.53; H 1.68 0.38 -2.24; Si -1.62 -2.64 0.03; H 0.25 -1.47 2.72; N -2.19 2.05 0.97; Si 0.91 3.23 -0.83; N -2.71 -0.52 2.10; H 0.41 0.92 3.44"}, "hops": [{"top_eV": 1.26, "top_is": "the highest point of a pull or a band, as no saddle converged", "neighbours_at_the_top_Å": "H 1.69, N 2.33, Si 2.58, Si 3.13", "next_site_eV": 0.51, "neighbours_there_Å": "H 1.71, H 1.85, N 2.41, Si 2.44, Si 2.47, N 2.51, N 2.64", "guest_moves_Å": 2.9, "film's_largest_move_Å": 2.2, "lesser_sites_passed": 1}, {"top_eV": 2.34, "neighbours_at_the_top_Å": "H 2.08, N 2.26, Si 2.31, N 2.45, N 2.54, Si 2.56", "next_site_eV": 0.81, "neighbours_there_Å": "H 1.76, N 2.10, N 2.41, Si 2.55, N 2.82, Si 3.06", "guest_moves_Å": 4.5, "film's_largest_move_Å": 1.9, "lesser_sites_passed": 5}, {"top_eV": 1.75, "neighbours_at_the_top_Å": "H 1.71, N 2.40, H 2.43, Si 2.45", "next_site_eV": 0.42, "neighbours_there_Å": "H 1.70, H 1.70, H 2.06, N 2.38, Si 2.56", "guest_moves_Å": 3.0, "film's_largest_move_Å": 1.9, "lesser_sites_passed": 1}, {"top_eV": 1.45, "neighbours_at_the_top_Å": "H 1.71, H 1.73, H 2.12, N 2.45, Si 2.59", "next_site_eV": 0.64, "neighbours_there_Å": "H 1.69, H 1.70, Si 2.55, N 2.57, N 2.65", "guest_moves_Å": 2.1, "film's_largest_move_Å": 1.3, "lesser_sites_passed": 4}, {"top_eV": 2.28, "neighbours_at_the_top_Å": "H 1.95, N 2.22, Si 2.33, N 2.40, N 2.46, Si 2.52", "next_site_eV": 0.97, "neighbours_there_Å": "H 1.68, N 2.11, Si 2.43, N 2.50", "guest_moves_Å": 2.6, "film's_largest_move_Å": 1.8, "lesser_sites_passed": 2}, {"top_eV": 1.55, "top_is": "the highest point of a pull or a band, as no saddle converged", "neighbours_at_the_top_Å": "H 1.65, N 2.17, Si 2.43, Si 2.65, N 2.65, N 2.78", "next_site_eV": 1.19, "neighbours_there_Å": "H 1.67, N 2.16, N 2.37, Si 2.44, N 2.61", "guest_moves_Å": 1.3, "film's_largest_move_Å": 0.8}], "film's_bonds_changed_at_the_end": {"broken": {"Si–N": 1, "Si–H": 1}, "made": {"Si–H": 1}}, "lasting_change_in_the_film_eV": 2.41}}, "cell 2": {"search": "12 paths that a learned potential proposed, 781 pulls (339 of them drawing together atoms of the film that had lost a bond) and 33 bands met 432 sites and 82 converged saddles, in 42,307 force calls, of which the last 14,478 gained little or nothing.", "barrier_eV": {"r²SCAN": 4.66, "r²SCAN+rVV10": 4.6, "PBEsol": 4.06, "HSE06": 4.77, "DD-PBE0": 4.81}, "r²SCAN": {"lowest_site": {"film's_bonds_changed": {"broken": {"Si–N": 1}}, "neighbours_Å": "H 1.87, H 1.88, N 2.20, Si 2.30, Si 2.37, Si 2.58", "cell's_moment_μB": 0, "highest_filled_level": {"over_the_film's_valence_edge_eV": 0.45, "share_on_the_guest": 0.39}, "lowest_empty_level": {"over_the_film's_valence_edge_eV": 2.4, "share_on_the_guest": 0.11}, "film's_strain_energy_eV": 3.31, "atoms_within_3.6_Å_of_the_guest_xyz": "H -1.03 0.22 -1.54; H -0.80 1.66 0.37; N 1.63 1.01 -1.07; Si -1.90 -0.98 -0.83; Si -0.53 -1.40 1.75; Si -0.13 1.41 1.82; Si 1.65 -1.54 0.73; Si 0.45 -2.16 -1.34; Si 2.16 2.10 0.12; Si 1.48 0.41 -2.65; N 1.32 2.31 1.72; N 0.63 -2.67 1.64; N -1.35 -2.51 -1.45; N 0.96 -1.29 -2.77"}, "highest_top": {"distance_from_the_lowest_site_Å": 7.8, "film's_bonds_changed_since_then": {"broken": {"Si–N": 5, "Si–H": 2}, "made": {"Si–N": 5}}, "neighbours_Å": "H 1.67, H 1.73, N 2.01, N 2.07, Si 2.43", "cell's_moment_μB": 0, "highest_filled_level": {"over_the_film's_valence_edge_eV": 0.57, "share_on_the_guest": 0.12}, "lowest_empty_level": {"over_the_film's_valence_edge_eV": 1.19, "share_on_the_guest": 0.47}, "film's_strain_energy_eV": 8.53, "atoms_within_3.6_Å_of_the_guest_xyz": "H 1.18 -1.08 0.47; H -0.62 0.07 -1.61; N 0.00 1.96 0.46; N -1.80 0.03 1.02; Si 1.02 -1.70 -1.30; Si 2.26 0.56 0.51; Si -2.14 -1.13 -0.27; Si -1.43 1.70 1.39; N 2.05 0.53 2.25; H 0.86 -0.11 -3.06; H 1.34 -2.91 -0.48; N 1.26 -2.35 2.12; N 2.71 -1.23 -1.73; Si 0.52 3.43 -0.14; N -3.24 -0.48 -1.38"}, "hops": [{"top_eV": 3.64, "top_is": "the highest point of a pull or a band, as no saddle converged", "neighbours_at_the_top_Å": "N 2.15, N 2.21, Si 2.21, Si 2.36, Si 2.44, Si 2.50", "next_site_eV": 1.52, "neighbours_there_Å": "H 1.67, H 1.70, N 2.28, N 2.29, N 2.43, Si 2.47, Si 2.59", "guest_moves_Å": 4.5, "film's_largest_move_Å": 2.0, "lesser_sites_passed": 5}, {"top_eV": 3.83, "neighbours_at_the_top_Å": "H 1.69, H 1.69, N 2.06, N 2.22, Si 2.59, Si 2.59", "next_site_eV": 0.32, "neighbours_there_Å": "H 1.73, H 1.78, N 1.98, N 2.25, Si 2.31, Si 2.52", "guest_moves_Å": 0.9, "film's_largest_move_Å": 3.7, "lesser_sites_passed": 3}, {"top_eV": 3.57, "neighbours_at_the_top_Å": "H 1.68, H 1.82, N 1.99, Si 2.33, Si 2.47, N 2.67", "next_site_eV": 2.09, "neighbours_there_Å": "H 1.67, H 1.81, H 2.00, N 2.02, N 2.27, Si 2.38, Si 2.60", "guest_moves_Å": 1.9, "film's_largest_move_Å": 2.2, "lesser_sites_passed": 1}, {"top_eV": 4.54, "neighbours_at_the_top_Å": "H 1.74, H 1.91, H 2.01, Si 2.31, Si 2.33, N 2.43, N 2.45", "next_site_eV": 1.03, "neighbours_there_Å": "H 1.68, H 1.68, Si 2.44, N 2.52, Si 2.66, Si 2.70", "guest_moves_Å": 0.7, "film's_largest_move_Å": 2.9, "lesser_sites_passed": 2}, {"top_eV": 4.66, "neighbours_at_the_top_Å": "H 1.67, H 1.73, N 2.01, N 2.07, Si 2.43", "next_site_eV": 1.58, "neighbours_there_Å": "H 1.75, H 1.76, Si 2.18, N 2.22, Si 2.35, N 2.45, Si 2.51, N 2.69", "guest_moves_Å": 3.1, "film's_largest_move_Å": 2.3, "lesser_sites_passed": 3}, {"top_eV": 4.07, "top_is": "the highest point of a pull or a band, as no saddle converged", "neighbours_at_the_top_Å": "N 1.95, N 2.04, Si 2.32, Si 2.40, H 2.45, N 2.76, Si 3.08", "next_site_eV": 4.05, "neighbours_there_Å": "N 2.14, N 2.17, Si 2.26, Si 2.32, N 2.44, N 2.47", "guest_moves_Å": 2.4, "film's_largest_move_Å": 2.0, "lesser_sites_passed": 4}], "film's_bonds_changed_at_the_end": {"broken": {"Si–N": 5}, "made": {"Si–N": 6}}, "lasting_change_in_the_film_eV": 1.36}}}, "doubts": ["Some of these results are doubtful; see the notes after them."], "notes_on_the_results": {"doubts": ["In cell 1 the guest leaves the film damaged, so a lower way probably exists, which may be a collective one.", "In cell 2 the guest leaves the film damaged, so a lower way probably exists, which may be a collective one."]}, "run_times": ["further relaxations at one charge, in r²SCAN at the searches' cutoff, in our DFT code, 2 runs (125 atoms): 715 to 9,963 s each on 16 vCPUs (AMD EPYC, Intel Xeon).", "a stretch of the search for hops, in r²SCAN at the searches' cutoff, in our DFT code, 4 runs (125 atoms): 4,912 to 8,320 s each on 16 vCPUs (Intel Xeon).", "searches for saddles and their ends with a learned potential, and not DFT, 4 runs (125 atoms): 697 to 882 s each on one shared H100.", "saddles from proposed paths, in r²SCAN at the searches' cutoff, in our DFT code (125 atoms): 631 s on one H100.", "a stretch of the search for hops, in r²SCAN at the searches' cutoff, in our DFT code, 5 runs (125 atoms): 807 to 4,228 s each on one H100.", "bands that could complete a lower chain, in r²SCAN at the searches' cutoff, in our DFT code, 2 runs (125 atoms): 56 to 105 s each on one H100.", "single points in r²SCAN, with the search for lower states, in our DFT code, 8 runs (124 to 125 atoms): 59 to 1,031 s each on 8 vCPUs (AMD EPYC 9755, Intel Xeon, Intel Xeon 6975P-C).", "single points in r²SCAN, then r²SCAN+rVV10, then PBEsol, with the search for lower states, in our DFT code, 6 runs (125 atoms): 147 to 653 s each on 8 vCPUs (AMD EPYC, AMD EPYC 9755).", "single points in HSE06, then DD-PBE0, with the search for lower states, in our DFT code, 6 runs (125 atoms): 28 to 50 s each on one H100.", "relaxations of the film with the guest taken out, in r²SCAN at the searches' cutoff, in our DFT code, 2 runs (124 atoms): 272 to 624 s each on 4 vCPUs (AMD EPYC 9755, Intel Xeon).", "saddles from proposed paths, in r²SCAN at the searches' cutoff, in our DFT code (125 atoms): 10,464 s on 16 vCPUs (Intel Xeon)."]}